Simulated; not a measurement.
{"formula": "Zr3Ni2Si4", "space_group": "C2/m", "property": "plasma frequency and Fermi velocity", "method": {"name": "r²SCAN", "program": "The DFT code and BoltzTraP2 26.3.1", "known_error": "In our tests on 28 metals, its plasma frequencies missed the measured ones by 13% in the median and were mostly too high, most of all in the magnets Fe and FeSn, at 1.7 and 2.6 times the measured."}, "notes": ["BoltzTraP2 interpolated the bands from 1171 irreducible k-points. The sums over the Fermi surface are at 300 K, without spin–orbit coupling. The plasma frequency is Drude's, unscreened. All electrons are taken to have one mean free path λ, which isn't calculated. Correlations that make electrons heavier are left out."], "values": {"plasma_frequency_eV": 2.59, "rms_fermi_velocity_1e5_m_per_s": 3.3, "resistivity_times_mean_free_path_1e-16_ohm_m2": 26.1, "lowest_plasma_frequency_eV": 2.35, "highest_plasma_frequency_eV": 2.98, "resistivity_times_mean_free_path_along_best_axis_1e-16_ohm_m2": 20.4, "resistivity_times_mean_free_path_along_worst_axis_1e-16_ohm_m2": 30.8}, "structure": {"cell": {"a": 9.692, "b": 3.919, "c": 7.666, "beta": 108.53}, "sites": [["Zr", "2a", 0, 0, 0], ["Zr", "4i", 0.3715, 0, 0.306], ["Ni", "4i", 0.3306, 0, 0.6672], ["Si", "4i", 0.0967, 0, 0.4178], ["Si", "4i", 0.2803, 0, 0.9305]], "relaxed_in": "r²SCAN", "starting_structure": "a calculated one from the Alexandria database"}, "ground_state": {"method": "r²SCAN", "program": "dft", "energy_above_hull_meV_per_atom": 27, "magnetic_order": "none"}, "notes_on_the_results": {"notes": ["The plasma frequency is 2.98 eV at 17° from the normal to the bc plane, 2.40 along b and 2.35 at 17° from c, with a root mean square of 2.59. On their own k-mesh, these sums have 0.36 states per eV and atom at the Fermi level.", "The resistivity times λ is 20.4 × 10⁻¹⁶ Ω m² at 9° from the normal to the bc plane, 29.8 along b and 30.8 at 9° from c, with a harmonic mean of 26.1."]}, "run_times": {"this_property": ["r²SCAN single point with band energies, 5 runs (9 atoms, 375 k-points): from 9 s (bands at 320 k-points) to 18 s (bands at 1,171 k-points) on 16 vCPUs (AMD EPYC), summing to 62 s.", "BoltzTraP2, band interpolation and Boltzmann transport, 3 runs (9 atoms): from 3 s (5 bands, 164 irreducible k-points) to 7 s (6 bands, 1,171 irreducible k-points) on 4 vCPUs (AMD EPYC), summing to 14 s.", "Together these used 17 vCPU-minutes."]}}